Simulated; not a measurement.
{"formula": "CsLiSO4", "space_group": "Pnma", "property": "Bader charges", "method": {"name": "r²SCAN, with Bader's analysis of the density", "program": "our DFT code", "known_error": "In our tests on over 100 crystals, our DFT code's and VASP's mean charges of an element differed by 0.01 e in the median, and by about 0.3 e at most, in perchlorates, where our DFT code's match a calculation with all the electrons."}, "notes": ["A Bader charge is not an oxidation state: in a salt it's usually smaller, and in an alloy it also counts how the atoms share the space.", "Our own script averages the atoms' charges, and gives any maximum of the density on a bond between two like atoms of a non-metal or metalloid to those atoms.", "The remaining notes are on the crystal's structure and ground state.", "The gap in r²SCAN is typically 20 to 30% too narrow, by our tests."], "values": {"mean_charges_e": {"Cs": 0.91, "Li": 0.91, "S": 4.1, "O": -1.48}, "mean_basin_volumes_Å3": {"Cs": 36.0, "Li": 3.0, "S": 3.4, "O": 17.2}}, "structure": {"cell": {"a": 8.659, "b": 5.456, "c": 9.567}, "sites": [["Cs", "4c", 0.0034, 0.25, 0.2184], ["Li", "4c", 0.3204, 0.25, 0.9171], ["S", "4c", 0.2091, 0.25, 0.5798], ["O", "4c", 0.0391, 0.25, 0.5783], ["O", "4c", 0.2653, 0.25, 0.7255], ["O", "8d", 0.2316, 0.5291, 0.0071]], "relaxed_in": "r²SCAN", "starting_structure": "a measured one from the Crystallography Open Database"}, "ground_state": {"method": "r²SCAN", "program": "our DFT code", "energy_above_hull_meV_per_atom": 0, "magnetic_order": "none"}, "run_times": {"this_property": ["Our DFT code, r²SCAN single point with Bader charges (28 atoms, 90 k-points): 13 s on 16 vCPUs (AMD EPYC)."]}}